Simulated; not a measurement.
{"material": "amorphous Si₀.₈Tm₀.₂O₁.₉ on In₂AsP", "family": "amorphous insulators on silicon, germanium and other cubic channels", "design": {"channel": "In2AsP", "host": "Si", "guest": "Tm", "share": 0.2, "nitrogen": 0}, "what": "one cell of amorphous Si₀.₈Tm₀.₂O₁.₉", "formula": "Tm8O76Si32", "method": "Quenched from the melt with the learned potential PET-MAD, which also gave the vibrations, and relaxed with its cell in r²SCAN (our DFT code). The gap with vibrations is from one snapshot, so its difference from the gap at rest is noisy. A gap is at Γ. It passes over one filled level for every 20 anions, and up to as many empty ones that are spread over fewer than ten atoms. The optical permittivity is from r²SCAN in VASP.", "check_against_measurements": {"summary": "This method failed its check, against internal photoemission from one group on 12 channels and photoemission from seven groups on silicon. Between channels, a change in the insulator's conduction edge over the channel's valence edge was 0.68 eV off (root mean square), where 0.5 was allowed and predicting no change gives 0.70. A change of insulator was 0.69 eV off for electrons, against 0.64, and 0.87 for holes, against 0.92. Without silica, both were about twice as far off as predicting no change. Against internal photoemission, the conduction edges of insulators other than silica lay 0.5 eV too low on silicon, on average, and 0.5 eV too high on germanium. Barriers for holes were 0.7 eV too high on average, and Al₂O₃'s and HfO₂'s on silicon 0.9 to 2.3 eV too high. Nine of the alloy channels weren't compared, SiGe among them. The channel's gap, which the barrier for electrons subtracts, is unchecked, as are the density, the permittivity and the bonds.", "properties": {}}, "known_limit": "Where our DFT code holds a lanthanide's 4f shell in the core, it uses pslibrary's PAW files with an added f projector. That projector was set by agreement with VASP, so a repeat in VASP isn't wholly independent.", "caveats": ["The learned potential treated Tm as Lu. DFT has Tm with its 4f shell in the core, so the edges leave out any 4f levels.", "By our own rule, a cell is partly crystallised if its cations' strongest Bragg peak is over half a perfect crystal's. Glassy ones have 0.15 to 0.4 of it, and some lie between.", "The hybrid's gaps of these glasses can miss those of real films by about 2 eV either way. Silica's is 9.9 eV against a measured 8.9 (Afanas'ev and Stesmans, 2000)."], "quench_ps": 13.8, "partly_crystallised": false, "density_g_cm3": 3.534, "optical_permittivity_zz": 2.412, "gap_ev": {"r2scan": 5.135, "hse06": 6.239, "dielectric_dependent_pbe0": 8.643, "dielectric_dependent_pbe0_with_vibrations": 8.098}, "cations": {"Si": {"anions_around": 4.062, "median_bond_angstrom": 1.623}, "Tm": {"anions_around": 6.375, "median_bond_angstrom": 2.279}}, "largest_force_left_ev_angstrom": 0.062, "structure_from_learned_potential": {"lattice_angstrom": [[11.848, 0.0, 0.0], [0.0, 11.848, 0.0], [0.0, 0.0, 11.848]], "sites_fractional": [["O", 0.6676, 0.7782, 0.8274], ["O", 0.7757, 0.6267, 0.966], ["O", 0.5253, 0.796, 0.6566], ["O", 0.4099, 0.2457, 0.4158], ["Si", 0.3203, 0.3057, 0.3299], ["O", 0.6734, 0.1259, 0.0722], ["O", 0.2777, 0.1699, 0.5706], ["Si", 0.0876, 0.228, 0.3751], ["Tm", 0.2471, 0.1732, 0.9845], ["Si", 0.2236, 0.9002, 0.3495], ["O", 0.1419, 0.0162, 0.654], ["Si", 0.4297, 0.8731, 0.7152], ["Si", 0.3945, 0.623, 0.0898], ["O", 0.3131, 0.806, 0.718], ["Si", 0.8199, 0.9168, 0.6299], ["O", 0.3535, 0.3833, 0.5775], ["Si", 0.8125, 0.3527, 0.8083], ["Tm", 0.0019, 0.205, 0.105], ["Si", 0.5675, 0.2763, 0.7266], ["Si", 0.8463, 0.7559, 0.2762], ["O", 0.1854, 0.641, 0.7823], ["O", 0.9186, 0.2708, 0.7779], ["O", 0.818, 0.2901, 0.1393], ["O", 0.9515, 0.8862, 0.6554], ["Si", 0.0963, 0.6734, 0.3152], ["Si", 0.215, 0.7685, 0.8071], ["O", 0.3153, 0.5875, 0.5407], ["O", 0.745, 0.7994, 0.6212], ["O", 0.8039, 0.8812, 0.3099], ["O", 0.1391, 0.8626, 0.1034], ["O", 0.3063, 0.3711, 0.9394], ["Si", 0.387, 0.2504, 0.5508], ["O", 0.5547, 0.1352, 0.7983], ["O", 0.7855, 0.6509, 0.3378], ["O", 0.2617, 0.7929, 0.9319], ["O", 0.99, 0.189, 0.2892], ["Tm", 0.2279, 0.5169, 0.6724], ["Si", 0.4445, 0.3469, 0.9402], ["O", 0.0837, 0.1277, 0.4722], ["O", 0.82, 0.0009, 0.5255], ["O", 0.434, 0.1025, 0.1982], ["O", 0.4427, 0.2285, 0.0217], ["O", 0.9802, 0.7466, 0.3007], ["O", 0.3429, 0.9212, 0.2876], ["O", 0.0679, 0.3523, 0.4208], ["Si", 0.4383, 0.0582, 0.7867], ["O", 0.5975, 0.269, 0.2037], ["O", 0.881, 0.1516, 0.9584], ["O", 0.1268, 0.5014, 0.0004], ["O", 0.6998, 0.2694, 0.7933], ["O", 0.3164, 0.5093, 0.1107], ["O", 0.3475, 0.9441, 0.0729], ["Tm", 0.6066, 0.5834, 0.9978], ["Si", 0.2665, 0.8319, 0.0587], ["O", 0.1787, 0.313, 0.1029], ["O", 0.1928, 0.7669, 0.345], ["Tm", 0.7093, 0.109, 0.8989], ["O", 0.1047, 0.5982, 0.1999], ["O", 0.4967, 0.2163, 0.6213], ["O", 0.4407, 0.6395, 0.9639], ["O", 0.4688, 0.9301, 0.8376], ["Si", 0.6437, 0.7427, 0.6969], ["Si", 0.0808, 0.9736, 0.159], ["O", 0.0836, 0.2165, 0.923], ["Si", 0.8142, 0.4186, 0.076], ["O", 0.1397, 0.0827, 0.0998], ["O", 0.1133, 0.9657, 0.2944], ["O", 0.9885, 0.6697, 0.0285], ["O", 0.1094, 0.8561, 0.7999], ["O", 0.7737, 0.9631, 0.7619], ["O", 0.4888, 0.4938, 0.4121], ["O", 0.2855, 0.429, 0.3743], ["O", 0.0787, 0.4724, 0.6035], ["O", 0.2127, 0.2235, 0.3175], ["Si", 0.039, 0.5592, 0.0869], ["Si", 0.4741, 0.2232, 0.1568], ["Si", 0.1908, 0.0689, 0.5412], ["Si", 0.4253, 0.9641, 0.1869], ["O", 0.7068, 0.9426, 0.9694], ["O", 0.7193, 0.4375, 0.3411], ["Si", 0.758, 0.8704, 0.8673], ["Tm", 0.7188, 0.9506, 0.154], ["O", 0.7582, 0.1091, 0.2665], ["Si", 0.3698, 0.4861, 0.4722], ["O", 0.512, 0.6042, 0.1617], ["Si", 0.8628, 0.7157, 0.0102], ["O", 0.7065, 0.4822, 0.121], ["O", 0.991, 0.0526, 0.7973], ["O", 0.9475, 0.0039, 0.1592], ["Si", 0.9734, 0.1722, 0.8582], ["Tm", 0.8954, 0.0328, 0.3619], ["O", 0.9393, 0.4655, 0.1122], ["Si", 0.2308, 0.4256, 0.046], ["O", 0.8152, 0.3893, 0.9406], ["O", 0.3979, 0.3212, 0.2163], ["O", 0.4729, 0.3329, 0.8097], ["O", 0.3195, 0.7305, 0.1333], ["O", 0.6066, 0.3902, 0.6503], ["O", 0.8177, 0.7659, 0.1366], ["O", 0.0972, 0.5836, 0.4153], ["Si", 0.0383, 0.4748, 0.4757], ["O", 0.8734, 0.818, 0.9177], ["O", 0.5334, 0.4222, 0.0017], ["O", 0.5504, 0.9164, 0.1856], ["Si", 0.7176, 0.2022, 0.1763], ["Si", 0.7832, 0.5308, 0.4109], ["Si", 0.6886, 0.4979, 0.6498], ["O", 0.9073, 0.4923, 0.4478], ["O", 0.7995, 0.4579, 0.7241], ["O", 0.7204, 0.5524, 0.5306], ["Tm", 0.569, 0.4595, 0.2575], ["O", 0.3318, 0.1173, 0.8426], ["O", 0.4153, 0.0004, 0.6599], ["O", 0.2372, 0.9616, 0.4702], ["O", 0.6324, 0.6072, 0.7118], ["Si", 0.0487, 0.9507, 0.7267]]}, "structure_after_r2scan": {"lattice_angstrom": [[11.71, -0.125, -0.039], [-0.125, 11.684, 0.311], [-0.039, 0.311, 11.913]], "sites_fractional": [["O", 0.667, 0.7543, 0.8391], ["O", 0.81, 0.592, 0.9903], ["O", 0.516, 0.7899, 0.6734], ["O", 0.4126, 0.2477, 0.4141], ["Si", 0.3231, 0.3167, 0.3313], ["O", 0.681, 0.1256, 0.0633], ["O", 0.2783, 0.1645, 0.5676], ["Si", 0.0856, 0.23, 0.3664], ["Tm", 0.2555, 0.1552, 0.9963], ["Si", 0.2158, 0.9052, 0.3496], ["O", 0.1367, 0.0099, 0.652], ["Si", 0.4239, 0.8663, 0.7328], ["Si", 0.4021, 0.6384, 0.0938], ["O", 0.3048, 0.7994, 0.7394], ["Si", 0.8122, 0.9123, 0.6317], ["O", 0.3608, 0.3757, 0.5785], ["Si", 0.8189, 0.3564, 0.8075], ["Tm", 0.0064, 0.2383, 0.0926], ["Si", 0.5703, 0.2679, 0.7232], ["Si", 0.8444, 0.7467, 0.2758], ["O", 0.1683, 0.6311, 0.7854], ["O", 0.9228, 0.2736, 0.7742], ["O", 0.8193, 0.2977, 0.1297], ["O", 0.9435, 0.8818, 0.6619], ["Si", 0.0992, 0.6694, 0.3203], ["Si", 0.1991, 0.757, 0.8195], ["O", 0.3215, 0.5834, 0.554], ["O", 0.736, 0.7928, 0.6286], ["O", 0.7957, 0.8667, 0.3132], ["O", 0.1301, 0.8649, 0.1137], ["O", 0.312, 0.4216, 0.9016], ["Si", 0.3921, 0.2445, 0.5495], ["O", 0.5619, 0.1285, 0.7995], ["O", 0.7874, 0.6317, 0.3316], ["O", 0.2366, 0.77, 0.9494], ["O", 0.9917, 0.1907, 0.2759], ["Tm", 0.2365, 0.5047, 0.6908], ["Si", 0.4464, 0.3764, 0.9096], ["O", 0.0816, 0.1255, 0.4651], ["O", 0.8139, 0.9963, 0.523], ["O", 0.4054, 0.1211, 0.1621], ["O", 0.4377, 0.2739, 0.0136], ["O", 0.9806, 0.7382, 0.2951], ["O", 0.3295, 0.9403, 0.2795], ["O", 0.0617, 0.3515, 0.4137], ["Si", 0.4419, 0.0515, 0.796], ["O", 0.5964, 0.2659, 0.1926], ["O", 0.8962, 0.1539, 0.9598], ["O", 0.1285, 0.513, 0.001], ["O", 0.7023, 0.2726, 0.7995], ["O", 0.3269, 0.5176, 0.0949], ["O", 0.3303, 0.951, 0.0624], ["Tm", 0.6148, 0.6044, 0.9995], ["Si", 0.2533, 0.8293, 0.0648], ["O", 0.2009, 0.3168, 0.0762], ["O", 0.1934, 0.7684, 0.3478], ["Tm", 0.7236, 0.1059, 0.8962], ["O", 0.1181, 0.5906, 0.212], ["O", 0.5034, 0.2048, 0.6176], ["O", 0.4531, 0.6776, 0.9738], ["O", 0.4713, 0.9207, 0.8507], ["Si", 0.635, 0.7321, 0.705], ["Si", 0.0628, 0.9724, 0.1628], ["O", 0.1018, 0.216, 0.909], ["Si", 0.8158, 0.4427, 0.0624], ["O", 0.1168, 0.0882, 0.102], ["O", 0.0983, 0.9657, 0.2987], ["O", 0.0041, 0.6827, 0.0491], ["O", 0.0995, 0.8522, 0.8102], ["O", 0.7651, 0.954, 0.7623], ["O", 0.4937, 0.5013, 0.4184], ["O", 0.2886, 0.4366, 0.3795], ["O", 0.0951, 0.446, 0.6084], ["O", 0.2126, 0.2358, 0.3096], ["Si", 0.0513, 0.562, 0.0977], ["Si", 0.467, 0.2449, 0.1457], ["Si", 0.1876, 0.0652, 0.5385], ["Si", 0.4108, 0.9781, 0.1745], ["O", 0.7056, 0.9318, 0.9706], ["O", 0.7251, 0.4181, 0.357], ["Si", 0.7518, 0.8598, 0.8709], ["Tm", 0.7168, 0.9499, 0.1544], ["O", 0.7551, 0.1074, 0.2608], ["Si", 0.3742, 0.4883, 0.4802], ["O", 0.518, 0.6051, 0.1648], ["Si", 0.8743, 0.7087, 0.0219], ["O", 0.6961, 0.4738, 0.1183], ["O", 0.9861, 0.0522, 0.7951], ["O", 0.9265, 0.9807, 0.1653], ["Si", 0.9847, 0.1736, 0.8543], ["Tm", 0.8917, 0.0282, 0.3561], ["O", 0.9481, 0.4644, 0.1168], ["Si", 0.2427, 0.4403, 0.0219], ["O", 0.8331, 0.3901, 0.9366], ["O", 0.4048, 0.3385, 0.2198], ["O", 0.4652, 0.3216, 0.7925], ["O", 0.3226, 0.7374, 0.1451], ["O", 0.613, 0.3814, 0.642], ["O", 0.811, 0.7562, 0.1359], ["O", 0.0966, 0.5817, 0.4266], ["Si", 0.0427, 0.4642, 0.4857], ["O", 0.8684, 0.8033, 0.9183], ["O", 0.5478, 0.4596, 0.9363], ["O", 0.538, 0.937, 0.1788], ["Si", 0.7199, 0.2046, 0.1656], ["Si", 0.7869, 0.5174, 0.4203], ["Si", 0.6883, 0.4963, 0.647], ["O", 0.9077, 0.4841, 0.4747], ["O", 0.8031, 0.4651, 0.7215], ["O", 0.7171, 0.5573, 0.5278], ["Tm", 0.5768, 0.4582, 0.2694], ["O", 0.3396, 0.1116, 0.8537], ["O", 0.4108, 0.9956, 0.6733], ["O", 0.2339, 0.9596, 0.4699], ["O", 0.622, 0.5955, 0.7098], ["Si", 0.0419, 0.948, 0.7304]]}, "run_times": ["r²SCAN and HSE06 on the channel's crystal in our DFT code (8 atoms): 118 s on 16 vCPUs (AMD EPYC).", "melt, quench and vibrations of the glass with PET-MAD, 6 runs (116 atoms): 1,670 to 2,416 s each on 4 vCPUs (AMD EPYC, Intel Xeon).", "r²SCAN relaxation of the glass in our DFT code, 6 runs (116 atoms): 146 to 759 s each on 16 vCPUs (AMD EPYC, Intel Xeon).", "levels of the glass in our DFT code, once with HSE06 and twice with dielectric-dependent PBE0, 6 runs (116 atoms): 254 to 1,258 s each on 16 vCPUs (AMD EPYC, Intel Xeon).", "melt and quench of the insulator on the channel with PET-MAD, 10 runs (274 atoms): 614 to 1,724 s each on 16 vCPUs (AMD EPYC, Intel Xeon).", "r²SCAN relaxation of the stack in our DFT code, 10 runs (274 atoms): 317 to 895 s each on 16 vCPUs (AMD EPYC, Intel Xeon)."]}